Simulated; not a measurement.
{"fragment": "SiH2CH3", "formula": "SiCH5", "covered_by": "PF3*, 3 in the cell, or 3.1 a nm²", "face": "CsCl-type RuSi(110)", "about": "Part of a network of reactions for the thermal atomic layer deposition of RuSi on itself. The slab was cut from the crystal at rev-vdW-DF2's lattice (a = 2.931 Å), and is 6.3 Å thick, with its lowest 50% of atoms held and Ru and Si outermost. In rev-vdW-DF2 it had the lowest surface energy of 8 endings of 5 low-index faces that aren't polar, each in its smallest cell, at chemical potentials midway between those of the film's equilibria with its two neighbouring solids. In rev-vdW-DF2's tests of this slab with Cl, CO and an adatom, a finer k-mesh than the energies' moved an energy of adsorption by up to 0.03 eV (1.5%), a wider cell (where the site was the same) by 0.02 eV (1.1%), and more held layers by 0.04 eV (2.2%), where the percentages are of those energies' mean size. The film is taken to be this form of the crystal, though it may grow in another, or be amorphous.", "method": "Plane-wave PAW DFT in our DFT code. rev-vdW-DF2 made the structures and vibrations, from starts that learned potentials proposed, and r²SCAN+rVV10, optB88-vdW and RPBE are single points on those structures. optB88-vdW is close kin to rev-vdW-DF2, so their agreement shows little. RPBE has no dispersion, so it binds large fragments too weakly, to the slab and to each other. A star marks what is adsorbed. Energies are electronic, with no zero-point energy unless they say so. PET-MAD ran with D3 dispersion. The slab is Ru32Si32, with its lowest 32 atoms held, in a cell of 0.97 nm² by 22.5 Å, with a dipole correction. Its k-mesh is 2×2 shifted for structures and 3×3 for energies, which are extrapolated from a Gaussian smearing of 0.2 eV. Each energy had a search for lower electronic states. rev-vdW-DF2's also tested for a magnet, and the other methods have spin only where it found one. In a bond or a structure the slab's atoms are marked (s) and the layer's (l), and z is from the slab's highest atom under the layer alone. Atoms count as bonded within 1.22 times the sum of their covalent radii plus 0.1 Å, and hollows of different stacking aren't told apart. Wavenumbers are with the slab held still, so by the reduced mass the stretch of a bond to one of its atoms is too low, by up to about half where that atom is much the lighter. The layer is held still too, so the stretch of a heavy atom's bond to one of its light atoms can be several times too low. The layer's copies are spectators, and whatever the equation names is added to them. Every structure has that same count, which stay whole on the slab but are arranged anew, and its energy is taken against the layer alone, as its own search arranged it, which needn't be the lowest way. What is added can squeeze the spectators into the rest of a small cell, which can cost more than on a wide face at this coverage. Only a metal atom that is added, bare or in a complex, may bond to spectators, and not if one of its ligands is their like. Any other bond to one counts as another species, and so as another step. Whether such a layer would form, or last at a process's temperature, isn't tested here.", "the_layer_alone_in_rev-vdW-DF2": {"copies_by_their_bonds": {"P to 1 Ru": 3}}, "known_errors": ["Against 9 binding energies of H, O and small molecules on Ru, Rh and Ir, derived from measurements, the mean absolute error was 0.33 eV (29% of the mean size) in rev-vdW-DF2, 0.49 (43%) in r²SCAN+rVV10, 0.33 (29%) in optB88-vdW and 0.29 (25%) in RPBE. In rev-vdW-DF2, all of them were too strong. RPBE's error is mostly that of NH₃ and two alkanes, which it binds too weakly or not at all. In rev-vdW-DF2, 7 differences between them of over 0.2 eV (0.61 on average) were 25% off, and 100% had the right sign. So rev-vdW-DF2 missed our pass mark (0.2 eV and 25%, with differences under 50% off and 85% right in sign). Trends between faces are barely tested. No measured case had a halogen, a precursor or a large ligand, or was on Mo or a compound.", "That check is of clean faces. Among spectators only two values were checked, water's binding among O on Ru and CO's barrier to burning among O on Rh (with 0.44 of a layer, against the measured 0.5), and the mean absolute error was 0.18 eV (20% of the mean size) in rev-vdW-DF2, 0.33 (37%) in r²SCAN+rVV10, 0.18 (21%) in optB88-vdW and 0.27 (30%) in RPBE. These are too few for a pass.", "A lower arrangement may exist. A fragment that is no step's reactant has seldom had such a start.", "Of 161 random states and tops on covered faces, a search twice as long from another seed found one lower by over 0.1 eV for 29 (18%), by 1.12 eV at most, and only a higher one for 25. It found one for 1 of the 2 that had none.", "In 14 random cases with no spin in the narrower cells, VASP's r²SCAN+rVV10 gave the saddles' heights over their two ends within 0.008 eV of this program's on average (1.0% of their mean size), and 0.04 eV at worst."], "search": "The learned potential PET-MAD relaxed 72 starts, and then 32 changes to the lowest. Some were set aside, as it broke up (6 starts); a spectator broke up (4 starts). Another learned potential relaxed the lowest again. DFT relaxed 4 of the proposed structures.", "reaction": "CH4(g) + SiH4(g) → SiH2CH3* + 1.5 H2(g)", "its_energy_eV": {"covered": {"rev-vdW-DF2": -1.01, "r²SCAN+rVV10": -1.06, "optB88-vdW": -0.94, "RPBE": -0.04, "range": "1.02 eV, 134% of their mean size (0.12 eV without RPBE)", "signs": "agree"}, "clean": {"rev-vdW-DF2": -1.16, "r²SCAN+rVV10": -1.26, "optB88-vdW": -1.04, "RPBE": -0.43}}, "rise_from_the_clean_face_eV": {"rev-vdW-DF2": 0.16, "r²SCAN+rVV10": 0.2, "optB88-vdW": 0.11, "RPBE": 0.39, "range": "0.28 eV, 130% of their mean size (0.09 eV without RPBE)", "signs": "agree"}, "in_rev-vdW-DF2": {"bonded": "Si to 2 Ru and 1 Si; H to 1 Ru", "bonded_on_the_clean_face": "Si to 2 Ru; H to 1 Ru", "bonds_to_the_slab_Å": {"Si5–Ru(s)": [2.41, 2.68], "Si5–Si(s)": [2.9], "H7–Ru(s)": [1.76]}, "own_bonds_Å": {"C1–H2": 1.1, "C1–H3": 1.1, "C1–H4": 1.1, "C1–Si5": 1.88, "Si5–H6": 1.5, "Si5–H7": 1.69}, "bader_charge_e": 0.2, "bader_charges_e": {"C1": -0.7, "H2": 0.03, "H3": 0.02, "H4": 0.03, "Si5": 1.95, "H6": -0.65, "H7": -0.48}, "work_function_eV": {"the_layer_alone": 5.3, "with_it": 5.01}, "wavenumbers_cm-1": "90 121 157 193 197 286 418 637 665 699 742 894 1227 1249 1393 1400 1478 2114 2940 3015 3045", "to_the_nearest_spectators_Å": ["H3–F(l) 2.55", "H7–F(l) 2.63", "H6–F(l) 2.67"], "structure_Å": "C1 0.00 0.00 3.30; H2 0.28 0.94 3.80; H3 0.92 -0.46 2.91; H4 -0.46 -0.67 4.04; Si5 -1.22 0.47 1.94; H6 -2.36 1.15 2.64; H7 -2.02 -0.99 1.66; Si(s) -2.96 1.43 -0.18; Ru(s) -2.04 -1.05 -0.10; Ru(s) -0.44 1.33 -0.17; F(l) 2.30 -2.60 3.01; F(l) -3.72 -2.35 3.13; F(l) -4.66 2.46 2.98"}, "run_times": ["a search for a fragment's layers with the learned potential PET-MAD (96 atoms): 1,677 s on 16 vCPUs (AMD EPYC).", "anneals by molecular dynamics, and relaxations with a learned potential, and not DFT (76 atoms): 158 s on one shared H100.", "relaxations with a learned potential, and not DFT, 2 runs (76 to 83 atoms): 1 to 2 s each on one shared H100.", "rev-vdW-DF2 relaxation of a slab in our DFT code, 9 runs (76 to 83 atoms): 50 to 115 s each on 16 vCPUs (AMD EPYC, Intel Xeon).", "rev-vdW-DF2 single point on a slab in our DFT code, with a search for lower electronic states, 3 runs (76 to 83 atoms): 17 to 224 s each on 16 vCPUs (AMD EPYC).", "a search for a fragment's poses with the learned potential PET-MAD (71 atoms): 191 s on 16 vCPUs (AMD EPYC).", "a search for a fragment's poses among spectators with the learned potential PET-MAD (83 atoms): 263 s on 16 vCPUs (Intel Xeon).", "r²SCAN+rVV10 single point on a slab in our DFT code, with a search for lower electronic states, 2 runs (76 to 83 atoms): 152 to 156 s each on 16 vCPUs (AMD EPYC, Intel Xeon).", "optB88-vdW single point on a slab in our DFT code, with a search for lower electronic states, 2 runs (76 to 83 atoms): 88 to 138 s each on 16 vCPUs (Intel Xeon).", "RPBE single point on a slab in our DFT code, with a search for lower electronic states, 2 runs (76 to 83 atoms): 26 to 33 s each on 16 vCPUs (AMD EPYC).", "rev-vdW-DF2 force constants of an adsorbate by finite differences in our DFT code, 2 runs (83 atoms): 180 to 233 s each on 16 vCPUs (AMD EPYC)."]}